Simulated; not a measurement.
{"formula": "DyErGeCl2", "space_group": "P3m1", "property": "band gap", "method": {"name": "HSE06, without phonons or spin–orbit coupling", "program": "our DFT code", "known_error": "In our tests on six semiconductors with 4f electrons in the core, HSE06's gap was narrower than the measured one, mostly an edge of absorption, by 0.35 eV on average and by up to 0.6."}, "notes": ["Real 4f levels can lie within the gap, and absorb light below it.", "The remaining notes are on the crystal's structure and ground state.", "Dy and Er are calculated as trivalent, with their 4f electrons held in the core, so those moments and levels are left out. Their PAW files are pslibrary's, regenerated with an added f projector that was set by agreement with VASP.", "Dy is really divalent in salts such as its diiodide, but is held trivalent here. So this crystal may really lie above a mixture that holds Dy²⁺."], "values": {"band_gap_eV": 0.36, "gap_type": "indirect", "valence_top_at": "Γ", "conduction_bottom_at": "M", "least_direct_gap_eV": 0.91, "least_direct_gap_at": "M"}, "structure": {"cell": {"a": 4.031, "c": 9.104}, "sites": [["Dy", "1a", 0, 0, 0], ["Er", "1b", "1/3", "2/3", 0.35], ["Ge", "1c", "2/3", "1/3", 0.1766], ["Cl", "1a", 0, 0, 0.5177], ["Cl", "1b", "1/3", "2/3", 0.829]], "relaxed_in": "r²SCAN+rVV10", "starting_structure": "a calculated one from the Open Quantum Materials Database"}, "ground_state": {"method": "r²SCAN+rVV10", "program": "our DFT code", "energy_above_hull_meV_per_atom": 0, "band_gap_eV": 0.16, "magnetic_order_without_4f_moments": "none"}, "run_times": {"this_property": ["Our DFT code, HSE06 single point with band energies, 2 runs (5 atoms, 144 k-points): 88 s (bands at 2 k-points) and 2.5 min (bands at 6 k-points) on 16 vCPUs (Intel Xeon)."]}}